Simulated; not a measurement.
{"step": "H in the O vacancy → the vacancy + H on a nearby anion, in a cell of charge +1", "site": "a vacancy of O", "place": "2.1 Å into the amorphous Al₂O₃ from interface 2, amorphous InGaZn₄O₇ over amorphous Al₂O₃", "stack": "amorphous Al₂O₃ on amorphous InGaZn₄O₇", "series": ["the reactions of one O vacancy (at O129, a vacancy of O) in a stack of amorphous Al₂O₃ on amorphous InGaZn₄O₇, by the reagent", "the step H in the O vacancy → the vacancy + H on a nearby anion, in a cell of charge +1, at the O vacancy of amorphous Al₂O₃ in a stack of amorphous Al₂O₃ on amorphous InGaZn₄O₇, by its depth at interface 2, amorphous InGaZn₄O₇ over amorphous Al₂O₃"], "model": "The clean cell has 273 atoms and is 11.0 × 11.0 Å in the plane. It repeats 14 Å of amorphous InGaZn₄O₇ and 11 Å of amorphous Al₂O₃, with no vacuum. The periodic stack has 14 Å of amorphous InGaZn₄O₇ and 11 Å of amorphous Al₂O₃, with two abrupt interfaces and no hydrogen. Both glasses were melted and quenched together, with walls to keep their cations from mixing, on the learned potential NEP89, and then annealed on the learned potential PET-MAD, while a restraint kept the layers from polarising along the normal. This one was chosen from 10 that r²SCAN relaxed, by their energies, gaps, built-in fields and odd coordinations. r²SCAN aged it by keeping whichever of 490 local disturbances lowered it, and relaxed its atoms and its period at a fixed area. The disorder of so small a cell leaves a built-in field of about 0.6 V/nm in the amorphous Al₂O₃, in r²SCAN. It is one model of many possible local structures.", "method": "Plane-wave PAW DFT in our DFT code, with waves that fade out about a cutoff of 510 eV and end at 561, the one k-point (¼, ¼, ¼) and 0.01 eV of Gaussian smearing. A model of springs sketched routes for this step, with its possible partners and the sides from which they meet. A learned potential followed those, and proposed 4 routes. The meta-GGA r²SCAN took a single point at each one's top, and relaxed the ends of each, with all atoms free in a fixed lattice. It ran a climbing-image nudged elastic band of five inner images on 1 of them. The screened hybrid HSE06 then relaxed that route's ends and band again. The values in the double range-separated hybrid HISS are single points on HSE06's structures. A charge's periodic images are removed by this study's own solution of Komsa and Pasquarello's model for layered dielectrics. A band edge is the bulk's in the same functional, lined up by the potential in its layer. Every functional's start, top and end were solved with a search for lower electronic states. This is one step at one site of one model, and another mechanism can be lower. The energies have no vibrations, tunnelling or temperature.", "known_errors": "Against 10 measured activation energies of H₂'s reaction with dangling bonds and of the H's loss, with zero-point terms, HSE06 was 0.35 eV off on average (16% of their size). That missed our marks, but beat predicting no change between like cases. The others' mean misses were: HISS 0.36 eV (17%), r²SCAN 0.39 eV (18%). At the Si and Ge of a channel, its barriers counted from H₂ in the gas were on average 0.33 eV too low (21%), and its energies to free an H atom 0.48 eV too high (18%). Some of the measured barriers count from H₂ dissolved in the oxide, which could move that first error by 0.1 eV (6%) either way. Those are all in Si, SiGe, SiC or SiO₂, and no other material's, passivant's or step's energy was checked. In 162 cases drawn at random, a wider search from another seed found a top over 0.1 eV lower in r²SCAN for 11, by up to 1.05 eV (65% of its barrier). In 124 cases, VASP's r²SCAN barrier on the same structures differed by 0.01 eV on average (0.9%).", "notes": ["In r²SCAN another route's start, with the reactants placed otherwise, lies 0.21 eV under this one's, so the barrier from there is that much higher."], "conventions": "The reaction energy is the end's less the start's. Each is this route's own local minimum, with the reactants or the products side by side, and their lowest form can lie well under it. Atoms keep their numbers in the clean stack, but for added ones and the site's own H, which follow those, and z runs across the layers. Each near atom is given in one periodic image, so a bond may cross the cell's edge. An IAO charge is an atom's charge in our DFT code's intrinsic atomic orbitals. This thin cell's gap is wider than the bulk's, so it can hold a carrier on atoms that it would leave in a thick layer.", "bonds_in_HSE06": {"broken": ["In20–O240", "O100–Al165", "Al152–H274", "Al156–H274", "Al173–O201", "Al191–O267", "Al193–O236"], "formed": ["In20–O113", "O100–H274", "O135–Al169", "Al152–Al156", "Al169–O254"]}, "barrier_eV": {"HSE06": 1.21, "HISS": 1.44, "r²SCAN": 1.2}, "reverse_barrier_eV": {"HSE06": 1.2, "HISS": 1.3, "r²SCAN": 1.06}, "reaction_energy_eV": {"HSE06": 0.01, "HISS": 0.14, "r²SCAN": 0.14}, "agreement_of_the_functionals": {"spread_of_the_barrier": "0.24 eV, or 20% of HSE06's barrier", "all_give_the_reaction_energy_one_sign": true}, "paths": {"HSE06": {"distance_along_it_angstrom": [0.0, 1.19, 2.28, 2.82, 3.91, 4.62, 5.4], "uncorrected_energy_eV": [0.0, 0.24, 0.16, 0.1, 1.22, 0.24, 0.04], "lengths_angstrom": {"In20–O113": [2.87, 2.97, 2.96, 2.93, 2.89, 2.78, 2.4], "In20–O240": [2.23, 2.27, 2.33, 2.36, 2.4, 2.45, 2.68], "O100–Al165": [1.98, 2.73, 3.05, 3.04, 3.24, 3.19, 3.12], "O100–H274": [2.9, 2.69, 2.64, 2.54, 1.4, 0.98, 0.96], "O135–Al169": [2.99, 2.88, 2.33, 2.07, 2.1, 2.03, 1.95], "Al152–Al156": [3.29, 3.29, 3.25, 3.2, 2.89, 2.75, 2.73], "Al152–H274": [1.79, 1.75, 1.71, 1.71, 2.07, 2.53, 2.78], "Al156–H274": [1.71, 1.69, 1.66, 1.66, 2.0, 2.56, 2.89], "Al169–O254": [3.42, 3.05, 2.04, 1.93, 1.89, 1.87, 1.87], "Al169–H274": [2.7, 2.72, 2.87, 2.76, 2.26, 2.29, 2.4], "Al173–O201": [2.09, 2.58, 2.74, 2.76, 2.79, 2.79, 2.74], "Al191–O267": [1.97, 2.01, 2.36, 2.57, 2.61, 2.63, 2.63], "Al193–O236": [2.23, 2.47, 2.65, 2.68, 2.66, 2.68, 2.71]}}, "r²SCAN": {"distance_along_it_angstrom": [0.0, 0.98, 2.09, 2.82, 3.84, 4.45, 5.19], "uncorrected_energy_eV": [0.0, 0.18, 0.18, 0.1, 1.21, 0.41, 0.16], "lengths_angstrom": {"In20–O113": [2.85, 2.93, 2.91, 2.78, 2.7, 2.61, 2.4], "In20–O240": [2.24, 2.27, 2.34, 2.45, 2.5, 2.55, 2.69], "O100–Al165": [1.99, 2.61, 3.03, 3.07, 3.24, 3.22, 3.13], "O100–H274": [2.89, 2.72, 2.65, 2.48, 1.4, 0.99, 0.97], "O135–Al169": [2.99, 2.92, 2.39, 2.08, 2.08, 2.04, 1.95], "Al152–Al156": [3.29, 3.29, 3.25, 3.16, 2.88, 2.78, 2.73], "Al152–H274": [1.8, 1.75, 1.7, 1.71, 2.08, 2.48, 2.8], "Al156–H274": [1.71, 1.69, 1.66, 1.66, 2.01, 2.49, 2.89], "Al169–O254": [3.46, 3.17, 2.19, 1.94, 1.9, 1.87, 1.88], "Al169–H274": [2.64, 2.68, 2.84, 2.74, 2.27, 2.28, 2.42], "Al173–O201": [2.11, 2.54, 2.75, 2.79, 2.82, 2.82, 2.76], "Al191–O267": [1.98, 1.99, 2.24, 2.54, 2.58, 2.59, 2.61], "Al193–O236": [2.23, 2.43, 2.65, 2.68, 2.67, 2.68, 2.71]}}}, "hydrogen's_vibrations_in_r²SCAN": {"moving_atoms_with_all_others_held": ["H274"], "harmonic_modes_per_cm": {"start": [739, 867, 1645], "top": ["1277i", 1067, 1202], "end": [445, 996, 3587]}, "zero_point_energy_to_add_eV": {"barrier": {"H": -0.061, "D": -0.043}, "reverse_barrier": {"H": -0.171, "D": -0.121}, "reaction_energy": {"H": 0.11, "D": 0.078}}}, "rates": {"about": "Estimates as (kT/h) exp(−barrier/kT), with any zero-point term above, and with no entropy or tunnelling. They are for atoms that already lie as at that end, so the supply of a reactant isn't in them. A barrier under 0.15 eV has none, nor has a path with no top between its ends, or an end that is held or that lies over a dip. The isotope ratio is from the harmonic partition functions of the modes above. An error of 0.1 eV is a factor of 18 at 125 °C, and of 6 at 400 °C.", "forward at 125 °C": {"log10_per_second": {"HSE06": -1.6, "HISS": -4.5, "r²SCAN": -1.5}, "spread_in_decades": 3.0, "rate_over_that_with_D_for_every_moving_H": 1.8}, "forward at 400 °C": {"log10_per_second": {"HSE06": 4.5, "HISS": 2.8, "r²SCAN": 4.6}, "spread_in_decades": 1.8, "rate_over_that_with_D_for_every_moving_H": 1.6}, "reverse at 125 °C": {"log10_per_second": {"HSE06": -0.1, "HISS": -1.4, "r²SCAN": 1.7}, "spread_in_decades": 3.1, "rate_over_that_with_D_for_every_moving_H": 4.9}, "reverse at 400 °C": {"log10_per_second": {"HSE06": 5.4, "HISS": 4.7, "r²SCAN": 6.5}, "spread_in_decades": 1.8, "rate_over_that_with_D_for_every_moving_H": 2.7}}, "electrons_in_HSE06": {"gap of amorphous InGaZn₄O₇, eV": 2.47, "start": {"iao_charges": {"H274": -0.26, "Al156": 1.27, "Al152": 1.24, "Al169": 1.4, "O100": -0.87}, "localised orbitals over the valence edge of amorphous InGaZn₄O₇": [{"eV": 5.07, "spin": "both", "filling": 0.0, "largest_shares": {"Al169": 0.12, "H274": 0.1, "Al156": 0.04, "Al152": 0.04}}]}, "top": {"iao_charges": {"H274": 0.13, "Al156": 1.04, "Al152": 1.05, "Al169": 1.3, "O100": -0.86}, "localised orbitals over the valence edge of amorphous InGaZn₄O₇": [{"eV": 0.59, "spin": "both", "filling": 1.0, "largest_shares": {"O100": 0.23, "H274": 0.23, "Al156": 0.13, "Al152": 0.12}}]}, "end": {"iao_charges": {"H274": 0.4, "Al156": 0.91, "Al152": 0.88, "Al169": 1.3, "O100": -0.75}, "localised orbitals over the valence edge of amorphous InGaZn₄O₇": [{"eV": 1.14, "spin": "both", "filling": 1.0, "largest_shares": {"Al156": 0.28, "Al152": 0.28, "O82": 0.08, "H274": 0.06}}]}}, "ends_in_HSE06": {"start": [{"atom": "H274", "bonds_angstrom": {"Al156": 1.712, "Al152": 1.794}, "bond_angles_degrees": [139.4]}, {"atom": "Al156", "bonds_angstrom": {"H274": 1.712, "O82": 1.716, "O204": 1.754, "O238": 1.76}, "bond_angles_degrees": [93.8, 97.7, 108.2, 117.6, 119.5, 121.2]}, {"atom": "Al152", "bonds_angstrom": {"O135": 1.729, "O221": 1.746, "O113": 1.752, "H274": 1.794}, "bond_angles_degrees": [99.1, 101.4, 104.6, 114.0, 115.9, 121.2]}, {"atom": "Al169", "bonds_angstrom": {"O100": 1.69, "O109": 1.731, "O198": 1.745}, "bond_angles_degrees": [109.1, 110.6, 139.3]}, {"atom": "O100", "bonds_angstrom": {"Al169": 1.69, "Al151": 1.935, "Al165": 1.975}, "bond_angles_degrees": [91.7, 96.7, 149.1]}], "end": [{"atom": "H274", "bonds_angstrom": {"O100": 0.963}}, {"atom": "Al156", "bonds_angstrom": {"O82": 1.767, "O238": 1.819, "O204": 1.84, "Al152": 2.725}, "bond_angles_degrees": [87.9, 98.9, 102.0, 106.6, 110.1, 145.0]}, {"atom": "Al152", "bonds_angstrom": {"O135": 1.769, "O221": 1.828, "O113": 1.848, "Al156": 2.725}, "bond_angles_degrees": [93.1, 100.6, 111.5, 113.9, 116.9, 117.7]}, {"atom": "Al169", "bonds_angstrom": {"O109": 1.803, "O100": 1.852, "O254": 1.869, "O135": 1.949, "O198": 1.992}}, {"atom": "O100", "bonds_angstrom": {"H274": 0.963, "Al169": 1.852, "Al151": 1.874}, "bond_angles_degrees": [108.9, 113.4, 135.2]}]}, "near_atoms_in_HSE06_angstrom": {"start": {"H274": [-0.25, -0.4, 0.77], "O100": [0.97, 1.86, -0.59], "Al156": [0.37, -1.99, 0.91], "Al152": [-1.57, 0.62, 1.45], "Al169": [1.85, 1.3, 0.74], "O135": [-0.88, 2.2, 1.57], "O263": [-1.55, -1.57, -1.47], "O221": [-2.74, 0.45, 0.17], "O204": [1.73, -2.42, -0.11], "Al151": [0.75, 1.97, -2.51], "O225": [-0.97, 1.05, -2.57], "O109": [1.64, 1.05, 2.44], "O82": [0.49, -2.04, 2.62], "O238": [-0.62, -3.35, 0.39], "Al193": [-3.25, -0.99, -0.8], "O266": [3.09, -0.58, -1.7], "O198": [3.53, 1.19, 0.3], "Al183": [-1.69, -0.54, -2.9], "Al154": [-1.45, 3.57, 0.45], "O254": [0.2, 4.28, 0.4], "O113": [-2.0, 0.3, 3.12], "O206": [1.74, 0.95, -3.57], "O210": [1.88, 3.35, -2.17], "In20": [0.11, 2.19, 3.57], "Al165": [1.57, 3.74, -0.49], "Al191": [-2.39, -4.07, 0.74], "Al189": [3.26, 0.94, 3.26], "O267": [-1.68, 5.22, 1.46], "O240": [1.11, 4.11, 3.04], "O107": [2.98, 3.79, 0.62], "Al184": [4.47, 2.74, 1.03], "O117": [3.88, 2.5, 2.77], "O236": [-5.18, 0.09, -0.6], "O201": [2.05, -5.47, -1.01], "Al173": [3.18, -5.36, 0.75]}, "top, those over 0.1 Å from the start": {"H274": [0.0, 0.0, 0.0], "O100": [0.59, 1.06, -0.7], "Al156": [0.34, -1.8, 0.82], "Al152": [-1.52, 0.34, 1.37], "Al169": [1.2, 1.74, 0.81], "O135": [-0.78, 1.92, 1.48], "O263": [-1.61, -1.57, -1.6], "O221": [-2.84, 0.41, 0.17], "Al151": [0.66, 1.8, -2.41], "O225": [-1.12, 1.05, -2.72], "O109": [1.55, 1.17, 2.48], "O198": [3.09, 1.71, 0.25], "Al183": [-1.84, -0.53, -3.02], "Al154": [-1.37, 3.33, 0.44], "O254": [0.65, 3.53, 0.6], "O113": [-1.99, 0.19, 3.08], "O210": [1.9, 3.12, -1.94], "In20": [0.1, 2.08, 3.71], "Al165": [1.94, 3.99, -0.43], "Al191": [-2.4, -3.83, 0.62], "Al189": [3.21, 1.02, 3.16], "O267": [-1.32, 4.9, 1.35], "O240": [1.25, 4.12, 3.17], "O107": [3.24, 4.2, 0.67], "Al184": [4.41, 2.86, 1.04], "O117": [3.88, 2.61, 2.79], "O236": [-5.49, 0.3, -0.57], "O201": [1.74, -5.49, -1.26], "Al173": [3.31, -5.1, 1.01]}, "end, those over 0.1 Å from the start": {"H274": [0.12, 0.4, -0.88], "O100": [0.7, 1.17, -0.87], "Al156": [0.27, -1.82, 0.95], "Al152": [-1.48, 0.22, 1.38], "Al169": [1.14, 1.74, 0.83], "O135": [-0.75, 1.82, 1.29], "O263": [-1.59, -1.54, -1.59], "O221": [-2.85, 0.4, 0.18], "O225": [-1.11, 1.06, -2.73], "O109": [1.51, 1.17, 2.51], "O82": [0.64, -2.23, 2.63], "O266": [3.01, -0.47, -1.69], "O198": [3.05, 1.74, 0.24], "Al183": [-1.85, -0.51, -3.03], "Al154": [-1.38, 3.31, 0.4], "O254": [0.66, 3.52, 0.58], "O113": [-1.89, 0.4, 3.18], "O206": [1.68, 0.99, -3.67], "O210": [1.91, 3.2, -2.0], "In20": [-0.09, 1.88, 3.73], "Al165": [1.97, 3.99, -0.43], "Al191": [-2.41, -3.84, 0.63], "Al189": [3.16, 1.03, 3.18], "O267": [-1.32, 4.86, 1.33], "O240": [1.27, 4.13, 3.17], "O107": [3.26, 4.22, 0.67], "Al184": [4.4, 2.87, 1.06], "O117": [3.87, 2.6, 2.79], "O236": [-5.51, 0.32, -0.55], "O201": [1.77, -5.45, -1.22], "Al173": [3.29, -5.08, 1.02]}}, "run_times": ["r²SCAN relaxation in our DFT code (273 atoms): 41 s on 16 vCPUs (AMD EPYC).", "r²SCAN single point with a search for lower states in our DFT code, 4 runs (273 atoms): 145 to 355 s each on 16 vCPUs (AMD EPYC, Intel Xeon).", "sketches of the reaction's routes from a model of springs: 5 s on 2 vCPUs (AMD EPYC).", "searches for saddles and their ends with a learned potential, and not DFT (273 atoms): 46 s on one shared H100.", "r²SCAN single point in our DFT code, 4 runs (273 atoms): 61 to 70 s each on 16 vCPUs (Intel Xeon).", "r²SCAN relaxation of a reaction's end in our DFT code, 8 runs (273 atoms): 85 to 159 s each on 16 vCPUs (AMD EPYC, Intel Xeon).", "r²SCAN elastic band in our DFT code (273 atoms): 1,983 s on 16 vCPUs (Intel Xeon).", "HSE06 relaxation in our DFT code (273 atoms): 400 s on 16 vCPUs (AMD EPYC).", "HSE06 single point with a search for lower states in our DFT code (273 atoms): 607 s on 32 vCPUs (AMD EPYC).", "HSE06 relaxation of a reaction's end in our DFT code, 2 runs (273 atoms): 16 to 23 s each on one H200.", "HSE06 elastic band in our DFT code (273 atoms): 112 s on one H200.", "HSE06 single point with a search for lower states in our DFT code, 3 runs (273 atoms): 37 to 53 s each on one H200.", "HISS single point with a search for lower states in our DFT code, 3 runs (273 atoms): 55 to 88 s each on one H200.", "HISS single point with a search for lower states in our DFT code (273 atoms): 625 s on 32 vCPUs (AMD EPYC).", "r²SCAN displacements of hydrogen in our DFT code, 3 runs (273 atoms): 161 to 231 s each on 16 vCPUs (AMD EPYC, Intel Xeon)."]}